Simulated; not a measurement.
{"material": "a (001) superlattice of rutile TiO₂ and ZrO₂, with 2 and 2 planes of cations in turn, stress-free", "wanted": "its permittivity, soft modes and gap, as a capacitor's dielectric", "series": ["a (001) superlattice of rutile TiO₂ and another oxide, with 2 and 2 planes of cations in turn, stress-free: that oxide changes", "a (hkl) superlattice of rutile TiO₂ and ZrO₂, with 2 and 2 planes of cations in turn, stress-free: the layers' plane changes", "a (001) superlattice of rutile TiO₂ and ZrO₂, stress-free: the number of planes of each changes"], "method": "Plane-wave PAW DFT in VASP 6.6.1 (a patched build, r10), at 0 K and without spin, in a neutral periodic cell, Ti₄Zr₄O₁₆. It has a cutoff of 600 eV, mostly the GW potentials, a correction for Pulay stress, and 16 k-points, moved a quarter of a step off Γ. The learned potential PET-MAD searched for distortions from 34 shaken starts, and PBEsol relaxed its lowest 2 minima and went on from the lowest. Each functional relaxed the atoms and the lattice itself, and went on downhill wherever a vibration at Γ was unstable, alone or with a strain, whose stiffness was taken from the learned potential. So only distortions with this cell's period were tried. Force constants are by central differences: along all 69 directions in PBEsol, and along the soft and polar ones (11 in r²SCAN+rVV10 and 18 in the LDA) in the others, with PBEsol's between the rest. Optical permittivities and Born charges are by perturbation theory, which VASP doesn't have for meta-GGAs. So each permittivity that is labelled r²SCAN+rVV10 has that functional's structure and forces, but PBEsol's optical part and Born charges on that structure. For fields of 1 MV/cm, the atoms are relaxed at fixed strain under the field's forces on their zero-field Born charges, with the symmetry that the field leaves. Gaps are on a finer mesh through Γ. A hybrid's is for the r²SCAN+rVV10 structure, as PBEsol's gap there plus the hybrid's change from it on a coarse mesh. The dielectric-dependent hybrid is PBE0 with its share of exact exchange set to 1 over PBEsol's mean optical permittivity there.", "definitions": "Permittivities are relative and at fixed strain, for one domain with classical ions at 0 K, and have no part from moving walls, hopping defects or carriers. a, b and c are the conventional axes of the ideal rutile structure, as this cell deforms them. Where it shears them, values along a, b and c are along the three perpendicular directions that lie nearest to them. A mean is a third of the trace. A numerical range is for every force constant being 0.1 eV/Å² stiffer or softer, and a permittivity is given as over a value where a direction that carries a dipole is too flat to resolve. The permittivity between two fields is the change in electric displacement over the change in field, each applied to the relaxed cell. An axis's soft mode is the lowest transverse vibration that gives at least a tenth of the ions' permittivity along it, or else the one that gives most. Where several give about a tenth, a slight change in the forces can change which that is. A negative frequency is an imaginary one. A polar distortion is one that allows a polarisation which the ions on their ideal sites wouldn't, and may be only a dopant's off-centring. Shifts are from the nearest ideal sites, less the anions' mean shift. Their polarisation has no part from the electrons, and includes that of the atoms that move around a dopant or vacancy, which isn't ferroelectricity. Space groups hold within 0.012 Å, and coordinations are Hoppe's effective ones. A cell's framework is the bonds of the cations on Ti's sites, up to 1.3 times each one's mean length. The cell counts as its phase while it keeps most of the ideal framework's bonds, gains few others, and keeps roughly its shape, so it may be tilted, distorted, or rebuilt around a dopant.", "known_errors": ["Against measurements, where the first method is judged by marks that were set beforehand. In these checks alone, a cell with any polar distortion counts as having a 1/ε of 0, since none of the measured crystals is ferroelectric.", "1/ε of rutile, anatase, SnO₂ and GeO₂ at room temperature, in r²SCAN+rVV10, PBEsol and the LDA: 7 values are off by a mean 27%, 31% and 21%, or with signs −23%, −31% and −19% (mark 20%). That misses.", "1/ε of rutile, titanates and BaZrO₃ under 50 K, in r²SCAN+rVV10, PBEsol and the LDA: 6 values are off by a mean 32%, 49% and 31%, or with signs −27%, −49% and −2.7% (mark 20%). That misses.", "1/ε between undoped oxides or their axes, in r²SCAN+rVV10, PBEsol and the LDA: 20 changes are off by 23%, 24% and 26% of their mean size (mark 50%); the sign is right in 20, 20 and 20 of 20 (mark 80%). That passes. Scored again afterwards, with each polar cell's own permittivity: 20 changes are off by 24%, 26% and 26% of their mean size; the sign is right in 20, 19 and 20 of 20.", "SrTiO₃'s permittivity between ±1 MV/cm at room temperature, from a fit that is probably extrapolated, and which of two directions in rutile a field lowers more, in r²SCAN+rVV10, PBEsol and the LDA: 1 value is off by 39%, 54% and 17%, or with signs 39%, 54% and 17% (mark 30%); the sign is right in 1, 1 and 1 of 1 (mark 100%). That misses.", "Undoped oxides' soft modes at room temperature, in r²SCAN+rVV10, PBEsol and the LDA: 11 values are off by a mean 17%, 27% and 15%, or with signs −14%, −27% and −9% (mark 15%). That misses.", "Undoped oxides' lattice constants at room temperature, in r²SCAN+rVV10, PBEsol and the LDA: 12 values are off by a mean 0.2%, 0.3% and 1.2%, or with signs −0.2%, −0.3% and −1.2% (mark 0.5%). That passes.", "Undoped oxides' optical permittivity, which for the first method is PBEsol's on its structure, in r²SCAN+rVV10, PBEsol and the LDA: 7 values are off by a mean 15%, 16% and 15%, or with signs 15%, 16% and 15% (mark 10%). That misses.", "Undoped oxides' gaps, mostly optical ones, in HSE06, the dielectric-dependent hybrid, r²SCAN+rVV10, PBEsol and the LDA: 18 values are off by a mean 8%, 6%, 29%, 42% and 40%, or with signs −2.6%, 3.0%, −29%, −42% and −40% (mark 10%); 11 changes are off by 38%, 20%, 38%, 48% and 43% of their mean size (mark 50%); the sign is right in 10, 11, 10, 9 and 10 of 11 (mark 80%). That passes.", "No superlattice has a check against measurements.", "Undoped rutile TiO₂ is much too soft here. Its permittivity in r²SCAN+rVV10 is about 270 along a and 440 along c, against a measured 90 and 167 at room temperature, and 115 and 251 at 4 K (Samara and Peercy). So it probably turns polar too readily with strain or dopants. In PBEsol even the stress-free crystal distorts, by its vibration at (½, ½, ¼), which the real one doesn't.", "A ferroelectric cell's permittivity is that of one frozen domain. So a dopant or strain that makes it more polar can lower it here, and yet raise it at room temperature, by bringing the Curie point nearer. No such permittivity has a check against measurements.", "A finer k-mesh moved a soft mode's force constant by up to 0.1 eV/Å² in rutile, anatase and SrTiO₃, which is about 3% of a permittivity of 100, and 30% of one of 1,000. Equivalent axes can differ by as much. Four cases were repeated whole on finer meshes, which moved their gaps by under 1%.", "In the first 63 repeats in Quantum ESPRESSO, with other potentials, PBEsol's 1/ε differed by a median 3%. Soft crystals differed more: KTaO₃'s permittivity was about 330 here and 2,500 there, and BaO's 109 and 75.", "The learned potential slightly favours polar forms. Of the first 135 cells that were searched again from another seed, two ended lower, by 1 and 4 meV per formula unit. "], "static_permittivity_normal_to_the_layers": {"r²SCAN+rVV10": 61.3, "PBEsol": 63.2, "LDA": 58.9}, "static_permittivity_along_a_b_c": {"r²SCAN+rVV10": [83.7, 83.7, 61.3], "PBEsol": [69.0, 69.0, 63.2], "LDA": [98.4, 98.4, 58.9]}, "mean_static_permittivity": {"r²SCAN+rVV10": 76.3, "PBEsol": 67.1, "LDA": 85.2}, "optical_permittivity_along_a_b_c": {"PBEsol on the r²SCAN+rVV10 structure": [5.97, 5.97, 6.79], "PBEsol": [5.86, 5.86, 6.73], "LDA": [6.05, 6.05, 6.81]}, "normal to the layers": {"static_permittivity's_numerical_range": {"r²SCAN+rVV10": [60.5, 62.2], "PBEsol": [62.3, 64.2], "LDA": [58.1, 59.6]}, "permittivity_between_fields_of_±1_MV_per_cm": {"r²SCAN+rVV10": 61.7, "PBEsol": 63.2, "LDA": 60.0}, "polarisation_gained_in_each_field_uC_per_cm2": {"r²SCAN+rVV10": [5.37, 5.37], "PBEsol": [5.51, 5.51], "LDA": [5.22, 5.22]}, "energy_stored_in_each_field_J_per_cm3": {"r²SCAN+rVV10": [2.68, 2.68], "PBEsol": [2.74, 2.74], "LDA": [2.62, 2.62]}}, "soft_mode_along_a_b_c_per_cm": {"r²SCAN+rVV10": [153, 153, 178], "PBEsol": [163, 163, 170], "LDA": [143, 143, 238]}, "its_share_of_the_ions'_permittivity": {"r²SCAN+rVV10": [0.89, 0.89, 0.11], "PBEsol": [0.84, 0.84, 0.17], "LDA": [0.91, 0.91, 0.21]}, "the_cell's_lowest_and_highest_optical_vibration_per_cm": {"PBEsol": [56, 784]}, "gap_eV": {"r²SCAN+rVV10": 2.78, "PBEsol": 2.43, "LDA": 2.35, "HSE06": 4.0, "dielectric-dependent hybrid": 3.89}, "dielectric-dependent_hybrid's_share_of_exact_exchange": 0.16, "space_group": {"r²SCAN+rVV10": "I-4", "PBEsol": "I-4", "LDA": "I-4"}, "a_b_c_A": {"r²SCAN+rVV10": [4.722, 4.722, 3.11], "PBEsol": [4.729, 4.729, 3.096], "LDA": [4.683, 4.683, 3.078]}, "angles_deg": {"r²SCAN+rVV10": [90.0, 90.0, 90.0], "PBEsol": [90.0, 90.0, 90.0], "LDA": [90.0, 90.0, 90.0]}, "volume_per_formula_unit_A3": {"r²SCAN+rVV10": 34.67, "PBEsol": 34.63, "LDA": 33.76}, "mean_polar_shift_of_Ti_along_a_b_c_A": {"r²SCAN+rVV10": [0.0, 0.0, 0.0], "PBEsol": [0.0, 0.0, 0.0], "LDA": [0.0, 0.0, 0.0]}, "what_explains_them_in_r²SCAN+rVV10": {"by_element": {"Ti": {"mean_bond_A": 1.963, "shortest_bond_A": 1.903, "coordination": 5.8, "largest_shift_A": 0.1, "mean_PBEsol_born_charge_along_a_b_c_e": [6.06, 6.06, 6.51]}, "Zr": {"mean_bond_A": 2.089, "shortest_bond_A": 2.069, "coordination": 6.0, "largest_shift_A": 0.07, "mean_PBEsol_born_charge_along_a_b_c_e": [5.58, 5.58, 7.24]}, "O": {"largest_shift_A": 0.12, "mean_PBEsol_born_charge_along_a_b_c_e": [-2.91, -2.91, -3.44]}}, "framework's_bonds": {"ideal": 48, "lost": 0, "new": 0}, "valence_edge": {"over_the_mean_potential_at_the_oxygen_cores_eV": 122.5, "elements'_shares": {"O": 0.99}}, "conduction_edge": {"over_the_mean_potential_at_the_oxygen_cores_eV": 125.29, "elements'_shares": {"Ti": 0.84, "Zr": 0.11, "O": 0.05}}}, "changes": {"from": "rutile TiO₂, stress-free", "1000 over the mean static permittivity": {"r²SCAN+rVV10": 10.0, "PBEsol": 12.8, "LDA": 7.6, "methods_agree_on_the_sign": "yes"}, "the gap, in eV": {"r²SCAN+rVV10": 0.57, "PBEsol": 0.56, "LDA": 0.51, "HSE06": 0.6, "dielectric-dependent hybrid": 0.89, "methods_agree_on_the_sign": "yes"}}, "second_code": {"method": "PBEsol in Quantum ESPRESSO 7.5, with PseudoDojo's norm-conserving potentials at 100 Ry, on VASP's PBEsol structure and k-points. It has its own optical permittivity, Born charges and forces, with the ions free only along VASP's responses to fields. A negative inverse means that this structure is unstable there.", "1000_over_each_principal_static_permittivity": {"VASP": [14.5, 14.5, 15.8], "Quantum ESPRESSO": [14.7, 14.7, 15.7]}, "mean_optical_permittivity": {"VASP": 6.15, "Quantum ESPRESSO": 6.09}, "its_pressure_less_VASP's_GPa": -0.5}, "r²SCAN+rVV10_structure": {"cell_A": [[4.722, 4.722, 0.0], [4.722, -4.722, 0.0], [-4.722, 0.0, -6.22]], "fractional_positions": {"Ti": "0.3708 0.8654 0.7558; 0.8850 0.3904 0.7558; 0.9846 0.0042 0.9942; 0.5096 0.4900 0.9942", "Zr": "0.1314 0.6225 0.2453; 0.2522 0.2436 0.5047; 0.6139 0.1228 0.2453; 0.7525 0.7611 0.5047", "O": "0.3853 0.1852 0.7682; 0.3820 0.5803 0.7619; 0.0683 0.7578 0.5134; 0.4483 0.7592 0.5153; 0.1193 0.3067 0.2366; 0.1189 0.9267 0.2347; 0.1898 0.4921 0.9818; 0.8829 0.0830 0.7682; 0.8799 0.6816 0.7619; 0.5670 0.2561 0.5153; 0.9452 0.2557 0.5134; 0.6172 0.4298 0.2366; 0.2920 0.9897 0.9818; 0.6934 0.9930 0.9881; 0.6158 0.8080 0.2347; 0.7947 0.4951 0.9881"}}, "run_times": ["a search with the learned potential PET-MAD (24 atoms): 112 s on 16 vCPUs (AMD EPYC).", "PBEsol permittivity and Born charges by perturbation theory in Quantum ESPRESSO (24 atoms): 2,553 s on 16 vCPUs (Intel Xeon).", "PBEsol forces on displaced atoms in Quantum ESPRESSO, 3 runs (24 atoms): 456 to 755 s each on 16 vCPUs (AMD EPYC, Intel Xeon)."]}